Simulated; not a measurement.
{"material": "amorphous Sb₃₄Ge₁₈Se₂₅Te₂₃", "family": "selector and phase-change alloys", "design": {"base": "Sb", "second": "Te", "second_percent": 23, "third": "Ge", "third_percent": 18, "fourth": "Se", "fourth_percent": 25}, "nominal_atomic_percent": {"Ge": 18.0, "Sb": 34.0, "Se": 25.0, "Te": 23.0}, "method": "A learned potential (a NEP) cooled 6 melts of about 100 atoms (starting temperature 1200 K) at 0.7 to 2.1 K/ps, under 0.3 GPa, and another, PET-MAD, annealed them. r²SCAN+rVV10 then relaxed each glass's atoms and volume at 0 K. The melts were cooled under a load, which was chosen to bring six trial glasses near their measured densities. So fast a quench leaves more disorder than a real glass has, and the composition may really crystallise or unmix. VASP then calculated the cells in r²SCAN+rVV10 at one k-point, without spin. A cell counts as relaxed if no force is over 0.15 eV/Å. A learned potential proposes how the ions follow a strain or a field, and directions in which it slides are pinned. That can leave one cell's modulus a fifth too high. The moduli are Voigt's averages, an upper bound. Neighbours are counted within 0.4 Å of the sum of their covalent radii but not across four-membered rings, and their means are over the atoms. The mean bond length averages each kind of bond's median. The formation energy is from the elements' crystals and molecules, whose runs had their own cutoff and k-meshes, with no correction. The electrons' responses are plain r²SCAN's. The spectrum is of independent electrons on a finer mesh, with the empty bands raised by HSE06's shift. Tauc's line is fitted where α is 100,000 to 400,000 per cm. The index is at 1550 nm, from that spectrum alone. The index leaves out the defects' absorption, below the Tauc gap or under 0.25 eV in r²SCAN. A nearly gapless cell's index can be a fifth from the others'.", "check_against_measurements": {"summary": "Against measurements on chalcogenide films and glasses, this method's mean error, and its root-mean-square error in a change, were: density 3% low and 4% (32 cases, and 1 with no value); Young's modulus 14% low and 20% (32 cases); index 7% high and 11% (18 cases); dielectric constant κ 4% high and 24% (8 cases, and 2 with no value); Tauc gap 22% low and 29% (27 cases). Over amorphous materials of all sorts, they were 1% high and 2% for 50 bond lengths, and 1% high and 13% for 53 coordination numbers. Between like materials the Tauc gap did no better than predicting no change. There were too few cases to judge dielectric constant κ. No formation energy or thermal conductivity was compared.", "properties": {"density": {"bar": "met", "least_change_taken_as_resolved": "10%"}, "Young's modulus": {"bar": "missed, with an error in a change of 20%, against a bar of 13% and 44% for predicting no change", "least_change_taken_as_resolved": "22%"}, "refractive index": {"bar": "missed, with an error in a change of 11%, against a bar of 3.5% and 22% for predicting no change", "least_change_taken_as_resolved": "13%"}, "mean bond length": {"bar": "missed, with an error in a change of 2.7% among films, against a bar of 2% and 22% for predicting no change", "least_change_taken_as_resolved": "4%"}, "mean coordination number": {"bar": "missed, with an error in a change of 13% (15% among films), against a bar of 10% and 69% for predicting no change", "least_change_taken_as_resolved": "17%"}}, "failed": {"Tauc gap, between like materials": "an error in a change of 29%, against a bar of 9% and 24% for predicting no change"}}, "remarks": ["Tauc's line is fitted to the cells' mean r²SCAN spectrum of independent electrons, raised by that much, where α is 100,000 to 400,000 cm⁻¹."], "density_g_per_cm3": {"mean": 5.531, "standard_error": 0.021, "cells": 6}, "youngs_modulus_gpa": {"mean": 26.011, "standard_error": 0.859, "cells": 6}, "refractive_index": {"mean": 4.559, "standard_error": 0.15, "cells": 4}, "static_dielectric_constant": {"mean": 32.184, "standard_error": 1.106, "cells": 2}, "tauc_gap_ev": {"mean": 0.604, "standard_error": 0.073, "cells": 4}, "mean_coordination": {"mean": 2.847, "standard_error": 0.028, "cells": 6}, "mean_bond_length_angstrom": {"mean": 2.717, "standard_error": 0.011, "cells": 6}, "formation_energy_ev_per_atom": {"mean": -0.037, "standard_error": 0.003, "cells": 6}, "reuss_lower_bound_on_youngs_modulus_gpa": 23.895, "neighbours": {"Ge": {"Ge": {"number": 0.5, "median_distance_angstrom": 2.534}, "Sb": {"number": 0.528, "median_distance_angstrom": 2.728}, "Se": {"number": 1.611, "median_distance_angstrom": 2.45}, "Te": {"number": 0.972, "median_distance_angstrom": 2.701}}, "Sb": {"Ge": {"number": 0.279, "median_distance_angstrom": 2.728}, "Sb": {"number": 1.157, "median_distance_angstrom": 2.926}, "Se": {"number": 0.809, "median_distance_angstrom": 2.67}, "Te": {"number": 1.01, "median_distance_angstrom": 2.887}}, "Se": {"Ge": {"number": 1.16, "median_distance_angstrom": 2.45}, "Sb": {"number": 1.1, "median_distance_angstrom": 2.67}}, "Te": {"Ge": {"number": 0.761, "median_distance_angstrom": 2.701}, "Sb": {"number": 1.493, "median_distance_angstrom": 2.887}}}, "spectrum": {"note": "Near and below the gap it includes the defect states that so fast a quench leaves.", "photon_energy_ev": [0.1, 0.6, 1.1, 1.6, 2.1, 2.6, 3.1, 3.6], "epsilon_2": [0.0, 1.217, 7.801, 12.596, 16.561, 17.758, 17.366, 15.752]}, "notes_on_the_results": {"remarks": ["1 of the 6 melts showed Bragg peaks at first, and ended amorphous only when cooled again, faster.", "Cell 2 gave no response to a field. Its Born charges missed their sum rule by over 0.1 e an atom, as a stalled run's can, and it is left out.", "Cell 4 gave no response to a field. Its Born charges missed their sum rule by over 0.1 e an atom, as a stalled run's can, and it is left out.", "HSE06's highest filled and lowest empty levels at Γ, which may be a defect's, lie 0.68, 0.91, 0.69, 1.07 eV apart in the cells. It puts the six levels on each side of the gap 0.29 eV further apart, on average, than r²SCAN does.", "The cells' own indices are 4.751, 4.827, 4.582, 4.161, and those cells' mean density is 5.517 g/cm³.", "These cells' mean spectrum absorbs at the index's wavelength (α is about 40,000 cm⁻¹), so that figure is the real part."]}, "run_times": ["melt and quench on a learned NEP in LAMMPS, and an anneal on PET-MAD-S 1.6, 6 runs (100 atoms): 1,168 to 1,595 s each on 4 vCPUs (AMD EPYC).", "r²SCAN+rVV10 relaxation in VASP, 6 runs (100 atoms): 509 to 1,311 s each on 16 vCPUs (AMD EPYC).", "r²SCAN response to a field in VASP, 4 runs (100 atoms): 1,933 to 7,888 s each on 16 vCPUs (AMD EPYC, Intel Xeon).", "r²SCAN+rVV10 force constants in VASP, 2 runs (100 atoms): 671 to 776 s each on 16 vCPUs (AMD EPYC).", "r²SCAN+rVV10 elastic constants in VASP, 6 runs (100 atoms): 853 to 1,442 s each on 16 vCPUs (AMD EPYC, Intel Xeon).", "HSE06 levels in VASP, 4 runs (100 atoms): 168 to 261 s each on 16 vCPUs (AMD EPYC, Intel Xeon).", "r²SCAN optical spectrum in VASP, 4 runs (100 atoms): 392 to 793 s each on 16 vCPUs (AMD EPYC, Intel Xeon)."]}